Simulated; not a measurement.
{"formula": "ScMn6GaSn5", "space_group": "P-6m2", "property": "orbital make-up of the electronic states", "method": {"name": "r²SCAN, with Löwdin's projections of the states", "program": "our DFT code", "known_error": "In our tests on 61 crystals, our DFT code and VASP agreed within 0.05 eV on a centre and 1 point on a share nine times in ten, but another choice of orbitals often changes a share by 10 to 60% of itself, and typically moves a centre by 0.1 eV, or by 0.3 for an early metal's d and 0.7 for a metal's p."}, "notes": ["Our DFT code projects the states on free atoms' orbitals, made orthogonal by Löwdin's method, and our own script averages over energy, so counts and shares are approximate.", "A shell's centre is the mean energy of the middle 80% of its filled states, over all its element's atoms, and its marks are the means around their 10% and 90% points. Its count includes its share of the bonds, so a formally empty shell has one too.", "Energies are from the Fermi level, and states are counted down to −12 eV, or −17 for Sc 3d, Ga 4s, Ga 4p, Sn 5s and Sn 5p. A shell may have gaps between its marks, so its centre is a mean and needn't be a level. Weight in a distant band can pull a mark far out, and the centre too.", "Densities of states are of both spins, and are converged to about 5%, except beside narrow peaks and in dips. Those at the Fermi level are averaged over about 0.1 eV, so beside a steep edge they take in its tail.", "The rest of the states lies in shells that aren't named, such as most elements' outer s, or in no orbital, as between the atoms. Most metals' empty p shells aren't projected on, so their neighbours' counts and shares take in part of that weight.", "The d shell of Sc is wide enough to take in part of the neighbours' states, so its weight in the filled states and at the Fermi level can be too high.", "These states are calculated without spin–orbit coupling, which would split Sn 5p.", "The remaining notes are on the crystal's structure and ground state.", "r²SCAN puts grey tin, the reference for Sn, about 0.1 eV per atom too far below white tin, the metal (against the real difference in Mehl et al., arXiv:2010.07168). So a metal's formation energy can be about 0.1 eV too high for each Sn atom, as our fit to measured intermetallics also finds, with a wide scatter. That changes its energy above the hull only where elemental Sn is a competing phase.", "A non-collinear magnetic order, of which none was calculated, may be lower.", "r²SCAN can give a metal moments that are too large, or that the real one lacks, and can choose the wrong order.", "r²SCAN's large moments on Mn made several metals' volumes over 5% too large in our tests."], "caution": "The crystal's structure or ground state is in some doubt; see the notes after the results.", "structure": {"cell": {"a": 5.544, "c": 8.899}, "sites": [["Sc", "1a", 0, 0, 0], ["Mn", "6n", 0.4976, 0.5024, 0.2406], ["Ga", "1c", "1/3", "2/3", 0], ["Sn", "1d", "1/3", "2/3", 0.5], ["Sn", "1e", "2/3", "1/3", 0], ["Sn", "1f", "2/3", "1/3", 0.5], ["Sn", "2g", 0, 0, 0.3311]], "relaxed_in": "r²SCAN", "starting_structure": "a calculated one, made by putting other elements into a structure from the Materials Project or the Crystallography Open Database and relaxing it with the learned potential PET-OMat"}, "values": {"filled_shells": {"Sc 3d": {"electrons_per_atom": 1.9, "centre_eV": -1.8, "lower_mark_eV": -5.8, "upper_mark_eV": -0.2}, "Mn 3d": {"electrons_per_atom": 5.7, "centre_eV": -2.74, "lower_mark_eV": -4.3, "upper_mark_eV": -0.8}, "Ga 4s": {"electrons_per_atom": 1.3, "centre_eV": -6.76, "lower_mark_eV": -9.1, "upper_mark_eV": -2.7}, "Ga 4p": {"electrons_per_atom": 2.7, "centre_eV": -3.06, "lower_mark_eV": -6.8, "upper_mark_eV": -0.9}, "Sn 5s": {"electrons_per_atom": 1.5, "centre_eV": -7.67, "lower_mark_eV": -10.2, "upper_mark_eV": -2.9}, "Sn 5p": {"electrons_per_atom": 3.0, "centre_eV": -3.31, "lower_mark_eV": -7.2, "upper_mark_eV": -0.8}}, "states_at_the_fermi_level_per_eV_per_atom": 0.61, "mean_states_per_eV_per_atom_in_ranges_from_the_fermi_level": {"−1.5 to 0 eV": 0.61, "−0.3 to 0 eV": 0.65, "0 to 0.3 eV": 0.53, "0 to 1.5 eV": 0.68}, "shares_at_the_fermi_level_percent": {"Mn 3d": 58, "Sn 5p": 16, "Sc 3d": 14, "Ga 4p": 2, "Sn 5s": 2, "the rest": 8}, "states_at_the_fermi_level_per_eV_per_atom_of_its_element": {"Sc 3d": 1.12, "Mn 3d": 0.77, "Ga 4s": 0.038, "Ga 4p": 0.17, "Sn 5s": 0.031, "Sn 5p": 0.26}}, "ground_state": {"method": "r²SCAN", "program": "our DFT code", "energy_above_hull_meV_per_atom": 9, "magnetic_order": "antiferromagnetic", "kind_of_order_is_decided_in_this_method": false}, "notes_on_the_results": {"notes": ["Within 1.5 eV of the Fermi level the density of states, per eV and atom and averaged over about 0.1 eV, is highest (1.00) at the upper end of that range. Within 1.5 eV of the Fermi level it is lowest (0.43) at +0.30 eV.", "The remaining notes are on the crystal's structure and ground state.", "The magnetic order is undecided, since the lowest states are too close to rank with confidence.", "In its magnetic order, a distortion strains the crystal by up to 0.3% and shifts atoms by up to 0.05 Å, which is averaged out in the structure that is given."]}, "run_times": {"this_property": ["Our DFT code, r²SCAN single point with density of states (26 atoms, 112 k-points, 672-point k-mesh for the density of states, spin-polarised): 14 min on 16 vCPUs (AMD EPYC)."]}}